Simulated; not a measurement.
{"formula": "ScRh4", "space_group": "I4/m", "property": "electric field gradients and quadrupole couplings", "method": {"name": "r²SCAN", "program": "dft", "known_error": "In our tests on 74 crystals, 83 quadrupole couplings of various elements lay typically 10% from the measured ones, and within 25% four times in five, though small ones can be far off."}, "notes": ["The gradients are for atoms at rest. Vzz is the tensor's principal value of largest size. A coupling is the size of eQVzz/h, for the isotope's tabulated quadrupole moment Q (Stone, IAEA, INDC(NDS)-0833, 2021)."], "caution": "Some of these results are doubtful; see the notes after them.", "values": {"sites": {"Sc": {"Vzz_1e21_V_per_m2": 0.39, "asymmetry": 0.0, "Vzz_axis": "along c", "isotope": "45Sc", "quadrupole_coupling_size_MHz": 2.1, "highest_NQR_line_MHz": 0.449}, "Rh": {"Vzz_1e21_V_per_m2": 2.26, "asymmetry": 0.62}}}, "structure": {"cell": {"a": 6.118, "c": 3.924}, "sites": [["Sc", "2a", 0, 0, 0], ["Rh", "8h", 0.1912, 0.4007, 0]], "relaxed_in": "r²SCAN", "starting_structure": "a calculated one from the Alexandria database"}, "ground_state": {"method": "r²SCAN", "program": "dft", "energy_above_hull_meV_per_atom": 90, "magnetic_order": "none"}, "notes_on_the_results": {"notes": ["At Rh, a coarser mesh of k-points may change the gradient by up to a quarter, or by 0.04 × 10²¹ V/m² where it is small."]}, "run_times": {"this_property": ["r²SCAN single point with electric field gradients (5 atoms, 5,625 k-points): 15 s on 16 vCPUs (Intel Xeon).", "r²SCAN single point with electric field gradients (5 atoms, 2,592 k-points): 29 s on 4 vCPUs (Intel Xeon).", "Together these used 5.9 vCPU-minutes."]}}